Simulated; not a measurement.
{"formula": "Y2Pt7Ga12", "space_group": "P-6", "property": "relaxed structure and formation energy", "method": {"name": "r²SCAN", "program": "our DFT code", "known_error": "On alloys and other crystals with few anions or none in our tests, it missed measured formation enthalpies by 0.05 eV per atom and volumes by 1.5% on average. Its competing phases and elements may have used any of our builds. Put on one zero, their energies agreed within 0.13 meV per atom in nine of ten, but about one magnetic run in fifty ended in another state."}, "notes": ["A learned potential took the relaxation's first steps, and DFT finished it. No distortion of lower symmetry was looked for, except any that an order of spins or orbitals brings, so the crystal may be unstable against one.", "The values with spin–orbit coupling rest on a further run, with no atom moved. All the others leave it out. In our tests on six compounds, our DFT code and VASP differed by 0.01 eV per atom on average in the coupling's effect on the formation energy.", "The hull is built from a list of measured and predicted phases of these elements, in the same method. Most of those were relaxed by a learned potential and then loosely by DFT, which in a few left the potential's cell as it was.", "In our tests the cohesive energies of 22 transition metals missed by 0.4 eV per atom on average, and a compound carries its elements' errors in proportion.", "The states at the Fermi level are averaged over about 0.1 eV.", "A label such as Y1 counts that element's sites, in the structure's order.", "The formation energy is relative to hcp Y (ferromagnetic in r²SCAN, unlike the real metal; the moments lower that metal by about 40 meV per Y atom), fcc Pt and α-Ga.", "Our list of phases has no other structure of this formula, so none was compared."], "structure": {"cell": {"a": 9.969, "c": 4.123}, "sites": [["Y", "1a", 0, 0, 0], ["Y", "1d", "1/3", "2/3", 0.5], ["Pt", "1e", "2/3", "1/3", 0], ["Pt", "3j", 0.0343, 0.4583, 0], ["Pt", "3k", 0.2399, 0.2298, 0.5], ["Ga", "3j", 0.1431, 0.7509, 0], ["Ga", "3j", 0.3694, 0.1914, 0], ["Ga", "3k", 0.0216, 0.2827, 0.5], ["Ga", "3k", 0.5335, 0.4126, 0.5]], "relaxed_in": "r²SCAN", "before_relaxation": {"source": "a calculated one from the Alexandria database", "space_group": "P-6", "cell": {"a": 10.054, "c": 4.167}, "sites": [["Y", "1a", 0, 0, 0], ["Y", "1d", "1/3", "2/3", 0.5], ["Pt", "1e", "2/3", "1/3", 0], ["Pt", "3j", 0.0357, 0.4604, 0], ["Pt", "3k", 0.239, 0.2278, 0.5], ["Ga", "3j", 0.1432, 0.7516, 0], ["Ga", "3j", 0.3688, 0.1897, 0], ["Ga", "3k", 0.0229, 0.284, 0.5], ["Ga", "3k", 0.5332, 0.4124, 0.5]]}}, "values": {"formation_energy_eV_per_atom": -0.777, "energy_above_hull_meV_per_atom": 33, "cohesive_energy_eV_per_atom": 4.69, "band_gap_eV": 0.0, "states_at_fermi_level_per_eV_per_atom": 0.2, "unenhanced_sommerfeld_coefficient_mJ_per_K2_per_mol_of_atoms": 0.46, "density_g_per_cm3": 11.14, "volume_Å3_per_atom": 16.9, "magnetic_order": "none", "formation_energy_with_spin_orbit_eV_per_atom": -0.76, "band_gap_with_spin_orbit_eV": 0.0, "states_at_fermi_level_with_spin_orbit_per_eV_per_atom": 0.21, "dimensions_of_bonding": 3, "is_polar": false, "nearest_neighbours_Å": {"Pt–Ga": 2.48, "Y–Pt": 3.12, "Y–Ga": 3.18}, "neighbours": {"Y1": "6 Pt at 3.12 Å and 12 Ga (3 at 3.19, 6 at 3.41 and 3 at 3.43 Å)", "Y2": "9 Ga (6 at 3.18 and 3 at 3.52 Å) and 6 Pt at 3.36 Å", "Pt1": "9 Ga (3 at 2.57 and 6 at 2.77 Å)", "Pt2": "7 Ga at 2.54 to 2.67 Å, 1 Pt at 3.23 Å and 2 Y at 3.36 Å [1 more Ga at 3.33 Å]", "Pt3": "7 Ga at 2.48 to 2.62 Å and 2 Y at 3.12 Å", "Ga1": "4 Pt (1 at 2.54, 1 at 2.55 and 2 at 2.59 Å), 3 Ga (1 at 2.80 and 2 at 2.85 Å) and 3 Y (2 at 3.18 and 1 at 3.43 Å)", "Ga2": "4 Pt (2 at 2.56 and 2 at 2.57 Å), 5 Ga (2 at 2.76, 1 at 2.80 and 2 at 2.86 Å) and 1 Y at 3.19 Å", "Ga3": "4 Pt (1 at 2.48, 1 at 2.62 and 2 at 2.67 Å), 5 Ga (2 at 2.76, 1 at 2.82 and 2 at 2.85 Å) and 3 Y (2 at 3.41 and 1 at 3.52 Å)", "Ga4": "5 Pt (1 at 2.56, 2 at 2.60 and 2 at 2.77 Å) and 5 Ga (1 at 2.82, 2 at 2.86 and 2 at 3.21 Å)"}, "lowest_mixture_of_other_formulas": [{"formula": "PtGa2", "space_group": "Fm-3m", "share_of_atoms": 0.464, "formation_energy_eV_per_atom": -0.63, "structure_is_from": "the Materials Project"}, {"formula": "YPt2Ga4", "space_group": "Pnma", "share_of_atoms": 0.333, "formation_energy_eV_per_atom": -0.869, "structure_is_from": "Alexandria"}, {"formula": "Y4Pt7Ga6", "space_group": "Im-3m", "share_of_atoms": 0.202, "formation_energy_eV_per_atom": -1.127, "structure_is_from": "our own calculations"}], "energy_above_that_mixture_meV_per_atom": 33}, "notes_on_the_results": {"notes": ["The relaxed crystal is itself among the listed phases, one from Alexandria.", "No lower state came from starting with parallel spins."]}, "run_times": {"relaxation_and_ground_state": ["The learned potential PET-MAD, first guess at the structure, which DFT may not use (21 atoms): 15 s on 4 vCPUs (Intel Xeon).", "Our DFT code, r²SCAN single point, 5 runs (21 atoms): from 34 s (144 k-points, spin-polarised, light settings) to 2.3 min (300 k-points) on 4 vCPUs, summing to 5.3 min.", "Our DFT code, r²SCAN relaxation (21 atoms, 144 k-points, 5 steps): 4 s on one H100 GPU.", "Our DFT code, r²SCAN single point with band energies (21 atoms, 160 k-points, bands at 109 k-points): 68 s on 4 vCPUs (AMD EPYC 9R45).", "Our DFT code, r²SCAN single point with density of states (21 atoms, 63 k-points, 504-point k-mesh for the density of states): 80 s on 4 vCPUs (Intel Xeon 6975P-C).", "Our DFT code, r²SCAN+SOC single point with density of states (21 atoms, 63 k-points, 504-point k-mesh for the density of states): 83 s on 16 vCPUs (AMD EPYC).", "Together these used 54 vCPU-minutes and 4 s of an H100."]}}